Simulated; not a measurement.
{"material": "amorphous SiO₂/largely crystalline HfO₂ with an oxide layer of 50% Po and 50% Ta", "family": "dipole layers between amorphous silica and largely crystalline hafnia", "design": {"dopant": "Po", "codopant": "Ta", "share": 50}, "added_cations_1e14_per_cm2": {"Po": 3.63, "Ta": 3.63}, "method": "Learned potentials made this structure. NEP89 quenched the two films, and PET-MAD relaxed them, and then, with every mass set to 25 u, melted the middle of the stack at 5000 K, held it at 3200 K for 4.5 ps, cooled it to 1400 K in 9 ps and then to 100 K, and relaxed it. r²SCAN at 500 eV (PAW, Γ point, dipole correction) then relaxed it for up to 12 steps, towards 0.12 eV/Å. Atoms tagged 0 stayed where the potentials put them, and those tagged 2 moved as one body. The undoped stacks' and crystalline oxides' values were calculated beforehand in the DFT code, with the same PAW files. A threshold shift is the vacuum step of a blank, which is the same stack with a layer of HfO₂, less this stack's.", "check_against_measurements": "This method missed its check: for six elements, differences between mean shifts were 0.32 V off, where 0.25 was allowed and predicting no change gives 0.44. That supports a large change's direction, and not its size. The other quantities are unchecked. No measured shift was compared for Po.", "limits": "There is no silicon channel, gate metal or fixed charge, and the layer was put at the interface by hand. The potentials have no explicit long-range electrostatics. PET-MAD's energies favour large dipoles more than r²SCAN's do, so it probably exaggerates differences between layers. The slab's free faces can set its gap. The melt's height is fixed by an assumed volume for each oxide, which the added thickness mostly repeats.", "note": "This is one small glass. Its step scatters from glass to glass by 0.6 to 1.2 V, depending on the layer, so only the mean of many is a prediction. A state's shares are as the DFT code divides it among the atoms, and another division would give other shares.", "zero_of_the_shifts": "The blank only adds HfO₂ to HfO₂, which should shift nothing, yet its vacuum step lies 0.26 ± 0.05 V from that of the stack with no layer, for an unknown cause. So the zero of these shifts is unsure by about that much, and those from the blank were mostly more negative than the measured ones.", "threshold_shift_of_all_cells_V": {"mean": -0.796, "standard_error": 0.076, "cells": 125, "mean_from_the_stack_with_no_layer": -0.512}, "r2SCAN": {"vacuum_step_hafnia_less_silica_eV": -1.065, "slab_gap_eV": 3.017, "highest_filled_state_shares": {"Si": 0.0, "O": 0.97, "Hf": 0.01, "Po": 0.01, "Ta": 0.01}, "lowest_empty_state_shares": {"Si": 0.02, "O": 0.45, "Hf": 0.03, "Po": 0.48, "Ta": 0.02}, "threshold_shift_V": 0.104, "largest_force_left_eV_per_angstrom": 1.341, "dopants": {"Po": {"effective_coordination_number": 3.47, "oxygen_bond_angstrom": 2.058, "share_of_its_oxygens_on_Si": 0.42, "share_of_its_oxygens_on_Hf": 0.17}, "Ta": {"effective_coordination_number": 4.97, "oxygen_bond_angstrom": 1.945, "share_of_its_oxygens_on_Si": 0.16, "share_of_its_oxygens_on_Hf": 0.53}}, "Si_O_Si_bridges": 44, "oxygens_on_one_Si": 8, "O_O_bonds": 0}, "structure_from_the_learned_potentials": {"cell_angstrom": [10.5, 10.5, 30.0], "elements": "Si O Si O O Si Si O Si O O O O Si O Si O O O O Si O Si O O Si Si Si O O O O Si O O Si O O O Si O O O Si O Si O O O O O O O Si Si O O O O O O O Si Si Si O Si O O Si O O Hf Hf Hf Hf Hf O O O Hf Hf O Hf Hf O O O O O O Hf O O O O O O Hf Hf O Hf O O O O O O Hf O O O Hf O Hf O Hf Hf O O O O O Hf O Hf O O O O O Hf Hf O Hf Hf O O O O O O O O O O O O Po O O Ta O O O O O O O O Po Ta O Ta Po O Po O O Ta", "tags": "11110010100100000000010111100001010100101010001010110011000111111111001122212222211122112112121211111212111212122212112122121212122112212111212211111111111111111111111111", "positions_angstrom": [[7.178, 4.8, 9.295], [3.219, 4.385, 16.82], [9.344, 0.49, 11.502], [9.048, 9.598, 12.266], [0.617, 8.298, 5.98], [5.634, 7.336, 8.66], [5.788, 3.994, 11.689], [6.863, 6.361, 9.11], [10.242, 8.56, 14.942], [8.092, 10.269, 8.056], [0.619, 5.64, 6.116], [4.787, 7.915, 9.908], [3.835, 1.949, 5.49], [0.667, 4.243, 6.946], [4.625, 6.351, 7.834], [8.202, 0.136, 6.462], [4.425, 3.103, 7.731], [7.179, 9.641, 5.65], [0.771, 4.534, 8.544], [8.822, 2.155, 8.69], [4.677, 1.736, 8.57], [5.973, 4.049, 10.071], [8.435, 2.931, 7.324], [2.357, 8.98, 10.201], [7.118, 3.296, 12.261], [4.425, 6.353, 13.128], [3.694, 1.805, 11.519], [1.352, 7.004, 6.576], [7.817, 1.752, 6.339], [5.42, 7.312, 5.488], [9.778, 3.491, 6.624], [10.453, 8.318, 10.494], [3.579, 0.453, 6.133], [9.429, 4.346, 12.665], [2.006, 3.444, 6.513], [3.331, 7.664, 10.589], [9.753, 10.49, 5.981], [1.272, 7.04, 8.209], [3.594, 7.448, 12.19], [5.799, 8.831, 6.054], [4.034, 0.344, 12.184], [2.869, 7.014, 6.027], [3.39, 5.361, 13.91], [7.788, 0.97, 9.105], [6.238, 1.427, 8.894], [0.658, 9.84, 6.478], [8.497, 4.751, 10.219], [2.009, 0.063, 5.923], [0.348, 5.675, 10.734], [0.725, 9.852, 8.087], [8.005, 0.612, 10.618], [7.703, 1.138, 16.902], [3.978, 0.544, 7.711], [3.627, 3.347, 6.335], [9.774, 8.178, 11.999], [0.226, 0.303, 10.579], [5.976, 8.555, 7.648], [4.214, 4.76, 5.736], [7.401, 4.099, 7.846], [0.15, 8.116, 13.404], [3.933, 2.644, 18.862], [3.822, 1.819, 9.928], [9.406, 5.369, 11.402], [1.249, 5.866, 9.397], [8.493, 3.058, 13.07], [4.577, 3.017, 12.12], [0.844, 9.488, 9.732], [8.887, 6.834, 11.92], [4.566, 9.791, 5.572], [4.319, 6.324, 6.232], [0.779, 9.779, 15.358], [2.69, 6.251, 10.058], [6.94, 4.398, 22.98], [9.527, 2.645, 24.078], [4.276, 9.647, 24.071], [2.857, 4.402, 18.881], [9.529, 9.645, 24.076], [8.38, 0.898, 24.504], [5.53, 6.146, 22.495], [2.809, 6.147, 22.691], [1.693, 4.398, 22.982], [5.289, 6.163, 20.364], [4.158, 0.91, 20.738], [0.092, 2.69, 20.37], [9.526, 6.144, 24.078], [5.571, 4.401, 24.455], [1.447, 0.945, 20.855], [1.445, 4.398, 20.75], [0.32, 7.9, 24.444], [9.515, 7.924, 20.304], [6.683, 2.551, 18.888], [1.693, 7.898, 22.975], [6.837, 6.162, 19.092], [8.379, 4.398, 24.506], [9.476, 0.658, 20.498], [0.32, 4.393, 24.452], [2.535, 0.862, 17.042], [9.079, 9.785, 18.1], [2.714, 7.773, 18.914], [2.744, 1.032, 19.224], [7.956, 5.821, 15.3], [6.942, 7.893, 22.976], [4.017, 6.154, 18.738], [2.806, 2.65, 22.695], [6.729, 0.892, 20.834], [1.455, 1.776, 14.573], [6.68, 7.973, 20.847], [0.282, 2.64, 22.496], [5.298, 2.69, 20.386], [8.061, 6.144, 22.684], [6.792, 9.64, 18.88], [5.527, 2.656, 22.495], [6.943, 0.898, 22.977], [2.806, 9.648, 22.683], [0.235, 9.593, 20.398], [5.569, 0.899, 24.443], [7.993, 0.946, 19.146], [5.343, 9.757, 20.35], [8.38, 7.891, 24.504], [9.328, 6.004, 18.439], [8.055, 2.65, 22.69], [3.13, 7.902, 24.502], [9.398, 4.481, 20.523], [4.277, 2.649, 24.081], [1.486, 7.81, 20.815], [1.69, 0.898, 22.977], [3.295, 8.389, 16.989], [3.13, 0.896, 24.502], [4.149, 4.446, 20.538], [0.278, 9.649, 22.491], [5.57, 7.898, 24.448], [7.896, 7.86, 19.129], [7.911, 4.298, 19.017], [3.129, 4.401, 24.512], [4.278, 6.148, 24.08], [0.142, 6.08, 20.284], [5.529, 9.644, 22.488], [9.176, 2.573, 18.986], [8.78, 9.34, 15.089], [6.654, 4.337, 20.823], [0.285, 6.143, 22.498], [5.246, 2.017, 16.032], [0.32, 0.893, 24.45], [8.052, 9.645, 22.694], [4.173, 8.075, 20.305], [1.4, 2.637, 18.806], [4.295, 10.285, 18.502], [0.35, 4.522, 15.92], [2.213, 0.173, 13.232], [10.293, 7.315, 15.926], [8.542, 3.9, 17.048], [9.544, 5.554, 16.473], [5.416, 5.488, 12.145], [1.63, 9.642, 18.964], [5.716, 4.3, 14.924], [9.341, 1.74, 12.524], [8.063, 2.818, 14.616], [5.879, 9.663, 16.152], [3.499, 10.304, 14.776], [7.575, 7.819, 17.096], [0.674, 1.171, 16.293], [7.737, 9.66, 16.623], [1.492, 6.14, 18.764], [6.895, 2.916, 16.217], [3.716, 3.607, 15.071], [6.241, 4.403, 17.318], [6.075, 6.174, 15.986], [5.37, 7.121, 14.193], [2.186, 1.972, 12.121], [4.06, 10.003, 16.552]]}, "structure_after_r2SCAN": {"cell_angstrom": [10.5, 10.5, 30.0], "elements": "Si O Si O O Si Si O Si O O O O Si O Si O O O O Si O Si O O Si Si Si O O O O Si O O Si O O O Si O O O Si O Si O O O O O O O Si Si O O O O O O O Si Si Si O Si O O Si O O Hf Hf Hf Hf Hf O O O Hf Hf O Hf Hf O O O O O O Hf O O O O O O Hf Hf O Hf O O O O O O Hf O O O Hf O Hf O Hf Hf O O O O O Hf O Hf O O O O O Hf Hf O Hf Hf O O O O O O O O O O O O Po O O Ta O O O O O O O O Po Ta O Ta Po O Po O O Ta", "tags": "11110010100100000000010111100001010100101010001010110011000111111111001122212222211122112112121211111212111212122212112122121212122112212111212211111111111111111111111111", "positions_angstrom": [[7.209, 4.806, 9.296], [3.496, 4.414, 16.594], [9.382, 0.418, 11.52], [9.104, 9.503, 12.271], [0.617, 8.298, 5.98], [5.634, 7.336, 8.66], [5.821, 4.015, 11.69], [6.863, 6.361, 9.11], [11.037, 8.217, 14.616], [8.092, 10.269, 8.056], [0.619, 5.64, 6.116], [4.786, 7.928, 9.894], [3.835, 1.949, 5.49], [0.667, 4.243, 6.946], [4.625, 6.351, 7.834], [8.202, 0.136, 6.462], [4.425, 3.103, 7.731], [7.179, 9.641, 5.65], [0.771, 4.534, 8.544], [8.822, 2.155, 8.69], [4.677, 1.736, 8.57], [6.034, 4.019, 10.078], [8.435, 2.931, 7.324], [2.336, 8.969, 10.244], [7.153, 3.356, 12.296], [4.43, 6.388, 13.079], [3.862, 1.732, 11.47], [1.352, 7.004, 6.576], [7.817, 1.752, 6.339], [5.42, 7.312, 5.488], [9.778, 3.491, 6.624], [10.365, 8.281, 10.283], [3.579, 0.453, 6.133], [9.503, 4.284, 12.64], [2.006, 3.444, 6.513], [3.338, 7.67, 10.564], [9.753, 10.49, 5.981], [1.272, 7.04, 8.209], [3.628, 7.549, 12.183], [5.799, 8.831, 6.054], [4.511, 0.314, 11.942], [2.869, 7.014, 6.027], [3.227, 5.461, 13.728], [7.788, 0.97, 9.105], [6.238, 1.427, 8.894], [0.658, 9.84, 6.478], [8.532, 4.791, 10.218], [2.009, 0.063, 5.923], [0.396, 5.664, 10.744], [0.725, 9.852, 8.087], [8.064, 0.569, 10.599], [8.622, 0.824, 16.752], [3.978, 0.544, 7.711], [3.627, 3.347, 6.335], [9.893, 8.145, 11.866], [0.25, 0.255, 10.593], [5.976, 8.555, 7.648], [4.214, 4.76, 5.736], [7.401, 4.099, 7.846], [0.67, 8.127, 12.963], [4.787, 2.447, 18.601], [3.795, 1.905, 9.892], [9.461, 5.344, 11.418], [1.256, 5.866, 9.392], [8.55, 3.01, 13.039], [4.59, 3.045, 12.103], [0.836, 9.485, 9.701], [8.995, 6.804, 12.004], [4.566, 9.791, 5.572], [4.319, 6.324, 6.232], [1.834, 8.964, 15.272], [2.706, 6.254, 10.058], [7.916, 4.155, 22.667], [10.503, 2.402, 23.765], [5.253, 9.404, 23.758], [3.705, 4.192, 18.675], [10.505, 9.402, 23.763], [9.356, 0.655, 24.191], [6.507, 5.903, 22.182], [3.785, 5.904, 22.378], [2.669, 4.155, 22.669], [6.189, 5.96, 20.058], [5.11, 0.681, 20.451], [1.039, 2.405, 20.089], [10.502, 5.901, 23.765], [6.547, 4.158, 24.142], [2.404, 0.642, 20.539], [2.432, 4.176, 20.426], [1.297, 7.657, 24.131], [10.426, 7.627, 20.054], [7.532, 2.283, 18.538], [2.67, 7.655, 22.662], [7.679, 5.846, 18.719], [9.355, 4.155, 24.193], [10.422, 0.491, 20.28], [1.296, 4.15, 24.139], [3.448, 0.586, 16.754], [10.084, 9.519, 18.021], [3.668, 7.596, 18.58], [3.694, 0.794, 18.929], [8.229, 5.483, 15.023], [7.918, 7.65, 22.663], [4.901, 5.918, 18.429], [3.782, 2.407, 22.381], [7.673, 0.634, 20.508], [1.871, 1.02, 14.552], [7.623, 7.688, 20.515], [1.258, 2.397, 22.183], [6.187, 2.461, 20.1], [9.037, 5.901, 22.371], [7.73, 9.33, 18.511], [6.504, 2.413, 22.182], [7.92, 0.655, 22.663], [3.782, 9.406, 22.37], [1.107, 9.348, 20.059], [6.546, 0.656, 24.13], [8.95, 0.682, 18.913], [6.28, 9.518, 20.029], [9.356, 7.648, 24.191], [10.192, 5.703, 18.133], [9.032, 2.406, 22.377], [4.106, 7.658, 24.188], [10.404, 4.24, 20.302], [5.253, 2.406, 23.768], [2.428, 7.666, 20.494], [2.667, 0.654, 22.664], [4.293, 8.201, 16.735], [4.106, 0.653, 24.189], [5.112, 4.234, 20.274], [1.255, 9.406, 22.178], [6.547, 7.655, 24.134], [8.841, 7.509, 18.842], [8.905, 4.081, 18.896], [4.106, 4.158, 24.198], [5.254, 5.905, 23.767], [1.12, 5.886, 20.012], [6.505, 9.4, 22.175], [10.073, 2.361, 18.716], [9.851, 9.284, 15.023], [7.634, 4.05, 20.541], [1.262, 5.9, 22.184], [5.997, 1.251, 16.147], [1.296, 0.65, 24.137], [9.029, 9.402, 22.381], [5.114, 7.822, 20.009], [2.287, 2.342, 18.538], [5.219, 10.001, 18.267], [0.66, 4.207, 15.407], [2.855, -0.222, 13.126], [10.842, 6.814, 15.294], [8.926, 3.762, 16.899], [9.944, 5.268, 16.089], [5.353, 5.518, 12.045], [2.405, 9.445, 18.504], [5.53, 4.121, 14.64], [9.358, 1.703, 12.478], [8.15, 2.688, 14.578], [6.848, 9.284, 15.782], [4.344, 10.011, 14.485], [8.659, 7.519, 16.814], [1.523, 0.22, 16.338], [8.584, 9.355, 16.444], [2.394, 6.006, 18.489], [7.35, 2.477, 16.335], [3.534, 3.796, 14.748], [6.411, 3.977, 16.99], [6.362, 5.765, 15.789], [5.389, 6.958, 14.207], [2.412, 1.631, 12.181], [5.061, 9.869, 16.206]]}, "run_times": ["melt and quench of 2 cells with the learned potential PET-MAD, 64 runs (170 atoms): 2,126 to 9,686 s each on 4 vCPUs (AMD EPYC, Intel Xeon).", "r²SCAN relaxation, 126 runs (170 atoms): 477 to 2,727 s each on 16 vCPUs (AMD EPYC, Intel Xeon).", "HSE06 single point, 4 runs (170 atoms): 732 to 1,342 s each on 16 vCPUs (AMD EPYC, Intel Xeon)."]}